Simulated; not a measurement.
{"subject": "Diffusion of one Ir adatom at a close-packed step of Cu(100)", "series": ["Adatoms at a close-packed step of Cu(100), in which the adatom changes", "Ir adatoms at a close-packed step of metals' fcc (100) faces, in which the substrate's metal changes"], "substrate": "The cell has Cu₈₀ and one adatom, in 10.07 × 11.54 Å at 84°, and is 22.9 Å high. It was cut from the fcc crystal (a = 3.561 Å in r²SCAN+rVV10), with close-packed rows along x, and its lowest 40 atoms are held. The slab is the vicinal (9 1 1) face, whose straight steps have no kinks and lie only four or five rows apart. The clean slab was relaxed in each semilocal method, also from one random shake, which found nothing lower by over 0.02 eV. No other reconstruction was tried, whatever the real face does.", "method": {"r²SCAN+rVV10": "Plane-wave PAW in the DFT code, with a cutoff of 570 eV (the middle of a smooth one), 3 × 3 k-points centred on Γ, Gaussian smearing of 0.15 eV extrapolated to zero, and a dipole correction. Spin is collinear, with a free moment. Each site and saddle is converged to 0.03 eV/Å on DFT's own forces, and each saddle's DFT curvature along its path is negative or nearly zero, unless a doubt says otherwise. Forces had an SCF tolerance of 1e-6 eV an atom, which is looser than the default. Each energy had the default, and the program's search for lower electronic states.", "PBEsol": "Converged in the same way at its own lattice constant (+0.1%), with a cutoff of 420 eV. Its points began at r²SCAN+rVV10's, and it had no search of its own for other sites or paths.", "RPBE": "Converged in the same way at its own lattice constant (+3.2%), with a cutoff of 420 eV. Its points began at r²SCAN+rVV10's, and it had no search of its own for other sites or paths.", "search": "The learned potential PET-MAD-S v1.6.0, corrected to this case's 25 r²SCAN+rVV10 points, proposed the structures. From 19 unlike places it found 4 sites and traced 6 paths between sites, and 1 exchange with one surface atom, of which DFT followed the lowest if it came within about 0.6 eV of the hops. Every energy here is DFT's, but which sites a saddle joins, and the stability of each point in other directions, rest on that corrected potential.", "left_out": "The energies have no zero-point or thermal part, and no spin–orbit coupling. The cell is neutral, and the surface has no defects but those named."}, "known_errors": ["Against 5 measured barriers along steps, r²SCAN+rVV10's median error is 35% (0.27 eV), and against 10 measured Ehrlich–Schwoebel barriers it is 0.15 eV (120% of their mean size), with 0.68 eV the worst. PBEsol's are 39% and 136%, and RPBE's 30% and 98%. Always guessing the median measured value would err by 18% and 0.05 eV (44%), so both miss our marks. It was noticed afterwards that one measured descent probably counts from a trap at the step's brink. Counted so, r²SCAN+rVV10's median error falls to 0.10 eV (85%), which still misses. Real steps have kinks, at which descent can be easier. On flat faces, mostly of metals, r²SCAN+rVV10's barriers have a median error of 26% against 87 measurements, which misses our mark of 20%.", "Against 26 measured adsorption energies of metal atoms, nearly all on metals, r²SCAN+rVV10's median error is 26% (0.53 eV; always guessing the measured median gives 15%), and it binds too strongly in 21. That misses our mark of 10%.", "A harder search from other starts, begun on another potential, was made for 7 random cases of this sort (1 slower one had not ended, and may do worse). It changed none of 27 barriers by over 0.03 eV, and 1 more had a value in only one of the searches. Rearranged structures are only met by chance, and it met one over 0.1 eV below the usual search's lowest in none of those cases.", "In 4 random cases at steps, one more layer with a finer k-mesh and more vacuum changed barriers by a mean of 0.02 eV (4% of their mean size) and at most 0.05 eV, and adsorption energies by a mean of 0.01 eV (1% or less of their mean size) and at most 0.01 eV. It changed one case's Ehrlich–Schwoebel barriers by more, from +0.09 to -0.06 eV by a hop, and from -0.07 to -0.16 by exchange. Wider terraces weren't tried. "], "meanings": "An adsorption energy is from the clean slab and the free atom, and is negative where the atom binds. The terrace's hop runs along the step, between the first and second rows behind the edge's own. A barrier for descending counts from the lowest site at the brink, or from the terrace's if the brink has none. An Ehrlich–Schwoebel barrier is the descent's saddle less that of the terrace's hop. In an exchange the adatom takes the place of an atom of the edge, and pushes it out to the step's foot. Exchange on the terrace and along the foot isn't covered, though on some (100) faces it is the terrace's easier move.", "doubts": ["Some of these results are doubtful; see the notes after them."], "energies_eV": {"barrier for hopping on the terrace": {"r²SCAN+rVV10": 1.146, "PBEsol": 1.208, "RPBE": 1.106}, "barrier for hopping along the step's foot": {"r²SCAN+rVV10": 0.605, "PBEsol": 0.599, "RPBE": 0.542}, "barrier for descending by a hop": {"r²SCAN+rVV10": 1.784, "PBEsol": 2.048, "RPBE": 1.667}, "Ehrlich–Schwoebel barrier, by a hop": {"r²SCAN+rVV10": 0.636, "PBEsol": 0.831, "RPBE": 0.551}, "barrier for descending by exchange": {"r²SCAN+rVV10": 0.464, "PBEsol": 0.466, "RPBE": 0.435}, "Ehrlich–Schwoebel barrier, by exchange": {"r²SCAN+rVV10": -0.685, "PBEsol": -0.751, "RPBE": -0.681}, "energy at the step's foot, from the terrace": {"r²SCAN+rVV10": -0.68, "PBEsol": -0.665, "RPBE": -0.482}, "adsorption energy at the step's foot": {"r²SCAN+rVV10": -5.709, "PBEsol": -6.417, "RPBE": -4.814}, "adsorption energy in the rearranged structure": {"r²SCAN+rVV10": -6.385}}, "agreement_between_methods": ["The barrier for hopping along the step's foot spans 0.063 eV among these 3 methods, or 11% of their mean size.", "The adsorption energy at the step's foot spans 1.603 eV among these 3 methods, or 28% of their mean size.", "Of descent by a hop and descent by exchange, descent by exchange is lower in r²SCAN+rVV10, PBEsol and RPBE.", "They agree on the sign of each energy that more than one of them gives."], "rates_per_second": {"about": "At 25, 100, 250 and 400 °C, for crossing one copy of that saddle from the site that its barrier counts from, by transition-state theory with no tunnelling or recrossing. Every method takes r²SCAN+rVV10's prefactors, which treat the adatom alone, on a held slab, as a quantum harmonic oscillator. The prefactors haven't been checked against measurements, and an error of 0.1 eV in a barrier changes a rate 49-fold at 25 °C and 5.6-fold at 400 °C.", "hopping on the terrace": {"prefactor": "3.0e12, 3.0e12, 3.0e12, 3.0e12 (from vibrations of 3.2, 3.2 and 4.2 THz at the site, and 3.4 and 4.3 THz across the saddle)", "r²SCAN+rVV10": "1.3e-7, 1.0e-3, 2.7e1, 7.9e3", "PBEsol": "1.2e-8, 1.5e-4, 6.9e0, 2.7e3", "RPBE": "6.1e-7, 3.5e-3, 6.6e1, 1.6e4", "fastest_over_slowest": "53, 24, 9.6, 5.8"}, "hopping along the step's foot": {"prefactor": "2.9e12, 2.9e12, 2.9e12, 2.9e12 (from vibrations of 2.9, 3.5 and 4.0 THz at the site, and 3.3 and 4.4 THz across the saddle)", "r²SCAN+rVV10": "1.7e2, 1.9e4, 4.3e6, 8.5e7", "PBEsol": "2.2e2, 2.3e4, 4.9e6, 9.4e7", "RPBE": "2.0e3, 1.4e5, 1.7e7, 2.5e8", "fastest_over_slowest": "12, 7.1, 4, 3"}, "descending by a hop": {"prefactor": "4.1e12, 4.1e12, 4.1e12, 4.1e12 (from vibrations of 3.2, 3.2 and 4.3 THz at the site, and 2.7 and 4.0 THz across the saddle)", "r²SCAN+rVV10": "2.9e-18, 3.3e-12, 2.7e-5, 1.8e-1", "PBEsol": "1.0e-22, 9.0e-16, 7.6e-8, 1.9e-3", "RPBE": "2.8e-16, 1.3e-10, 3.6e-4, 1.4e0", "fastest_over_slowest": "2.8e6, 1.4e5, 4.7e3, 7.1e2"}, "descending by exchange": {"prefactor": "3.0e12, 3.0e12, 3.0e12, 3.0e12 (assumed to be that for hopping on the terrace, so these rates may be tenfold off or more)", "r²SCAN+rVV10": "4.3e4, 1.6e6, 1.0e8, 1.0e9", "PBEsol": "4.0e4, 1.5e6, 9.7e7, 9.7e8", "RPBE": "1.3e5, 4.0e6, 1.9e8, 1.7e9", "fastest_over_slowest": "3.3, 2.6, 2, 1.7"}}, "sites_and_saddles_in_r²SCAN+rVV10": {"terrace site": {"nearest_neighbours_A": "4 Cu at 2.39", "distance_beyond_the_edge's_row_A": -3.73, "height_over_the_edge's_row_A": 1.62, "most_displaced_atom_of_the_slab": "Cu, by 0.11 Å", "adatom's_Bader_charge_e": -0.52, "adatom's_Hirshfeld_moment_muB": 0.24, "cell's_moment_muB": 0.25, "change_in_the_work_function_eV": -0.02, "atoms_around_the_adatom_A": "Ir 0.00 0.00 0.00; Cu 1.32 -1.07 -1.68; Cu -1.32 -1.07 -1.68; Cu 1.32 1.52 -1.29; Cu -1.32 1.52 -1.29; Cu 0.00 0.51 -3.23; Cu 0.00 -1.97 -3.63; Cu 2.50 0.51 -3.26; Cu -2.51 0.51 -3.26; Cu 0.00 2.99 -2.87"}, "saddle on the terrace": {"energy_over_the_terrace_site_eV": 1.146, "nearest_neighbours_A": "1 Cu at 2.29, 1 Cu at 2.30", "distance_beyond_the_edge's_row_A": -3.7, "height_over_the_edge's_row_A": 1.71, "most_displaced_atom_of_the_slab": "Cu, by 0.27 Å", "adatom's_Bader_charge_e": -0.41, "adatom's_Hirshfeld_moment_muB": 1.23, "cell's_moment_muB": 1.18, "change_in_the_work_function_eV": -0.03, "adatom's_rough_share_of_the_motion_along_the_path": 0.88, "atoms_around_the_adatom_A": "Ir 0.00 0.00 0.00; Cu 0.00 -1.20 -1.96; Cu 0.00 1.71 -1.53; Cu 2.44 1.41 -1.34; Cu -2.44 1.43 -1.34; Cu -2.45 -1.01 -1.72; Cu 2.45 -1.02 -1.72; Cu -1.26 0.51 -3.36; Cu 1.26 0.50 -3.36"}, "site at the brink": {"energy_over_the_terrace_site_eV": -0.003, "nearest_neighbours_A": "4 Cu at 2.39", "distance_beyond_the_edge's_row_A": -1.2, "height_over_the_edge's_row_A": 1.58, "most_displaced_atom_of_the_slab": "Cu, by 0.11 Å", "adatom's_Bader_charge_e": -0.52, "adatom's_Hirshfeld_moment_muB": 0.0, "change_in_the_work_function_eV": 0.01, "atoms_around_the_adatom_A": "Ir 0.00 0.00 0.00; Cu -1.32 -1.11 -1.66; Cu -1.32 1.49 -1.33; Cu 1.33 -1.11 -1.66; Cu 1.32 1.49 -1.34; Cu 0.00 0.48 -3.20; Cu 0.00 3.01 -2.79; Cu 0.00 -1.99 -3.61; Cu 2.51 0.49 -3.23; Cu -2.51 0.49 -3.23"}, "saddle of the descent by a hop": {"energy_over_the_terrace_site_eV": 1.781, "nearest_neighbours_A": "2 Cu at 2.33", "distance_beyond_the_edge's_row_A": 0.6, "height_over_the_edge's_row_A": 1.84, "most_displaced_atom_of_the_slab": "Cu, by 0.10 Å", "adatom's_Bader_charge_e": -0.31, "adatom's_Hirshfeld_moment_muB": 1.6, "cell's_moment_muB": 1.66, "change_in_the_work_function_eV": 0.0, "adatom's_rough_share_of_the_motion_along_the_path": 0.92, "atoms_around_the_adatom_A": "Ir 0.00 0.00 0.00; Cu -1.35 -0.33 -1.88; Cu 1.35 -0.33 -1.88; Cu 0.00 1.27 -3.27; Cu -1.26 -2.78 -2.24; Cu 1.27 -2.78 -2.24; Cu 0.00 -1.24 -3.76"}, "saddle of the descent by exchange": {"energy_over_the_terrace_site_eV": 0.461, "nearest_neighbours_A": "1 Cu at 2.33, 1 Cu at 2.36, 1 Cu at 2.40, 1 Cu at 2.49, 1 Cu at 2.68", "distance_beyond_the_edge's_row_A": -0.93, "height_over_the_edge's_row_A": 1.14, "most_displaced_atom_of_the_slab": "Cu, by 1.06 Å, with its neighbours 1 Cu at 2.31, 1 Cu at 2.35, 1 Ir at 2.36, 1 Cu at 2.55 Å", "adatom's_Bader_charge_e": -0.54, "adatom's_Hirshfeld_moment_muB": 0.27, "cell's_moment_muB": 0.31, "change_in_the_work_function_eV": 0.09, "adatom's_rough_share_of_the_motion_along_the_path": 0.39, "atoms_around_the_adatom_A": "Ir 0.00 0.00 0.00; Cu -0.98 -1.65 -1.33; Cu -0.86 2.10 -0.65; Cu 1.84 1.22 -0.93; Cu 1.68 -1.37 -1.22; Cu 0.38 0.17 -2.65; Cu -2.05 0.14 -2.80; Cu -3.21 1.15 -0.95; Cu 0.51 2.68 -2.47; Cu -3.40 -1.36 -1.32; Cu 0.43 -2.33 -3.22; Cu 2.95 0.17 -2.82"}, "site at the step's foot": {"energy_over_the_terrace_site_eV": -0.68, "nearest_neighbours_A": "1 Cu at 2.42, 1 Cu at 2.43, 2 Cu at 2.45, 1 Cu at 2.48", "distance_beyond_the_edge's_row_A": 2.52, "height_over_the_edge's_row_A": -0.05, "most_displaced_atom_of_the_slab": "Cu, by 0.10 Å", "adatom's_Bader_charge_e": -0.54, "adatom's_Hirshfeld_moment_muB": 0.0, "change_in_the_work_function_eV": 0.05, "atoms_around_the_adatom_A": "Ir 0.00 0.00 0.00; Cu -1.33 -0.92 -1.81; Cu 1.33 -0.92 -1.81; Cu -1.30 1.58 -1.34; Cu 1.30 1.58 -1.34; Cu 0.00 -2.46 -0.32; Cu 0.00 0.59 -3.35; Cu -2.51 -2.47 -0.32; Cu 2.51 -2.48 -0.32"}, "saddle along the step's foot": {"energy_over_the_terrace_site_eV": -0.075, "nearest_neighbours_A": "1 Cu at 2.33, 1 Cu at 2.45, 1 Cu at 2.47, 1 Cu at 2.48", "distance_beyond_the_edge's_row_A": 2.2, "height_over_the_edge's_row_A": 0.21, "most_displaced_atom_of_the_slab": "Cu, by 0.30 Å", "adatom's_Bader_charge_e": -0.52, "adatom's_Hirshfeld_moment_muB": 0.0, "change_in_the_work_function_eV": 0.06, "adatom's_rough_share_of_the_motion_along_the_path": 0.77, "atoms_around_the_adatom_A": "Ir 0.00 0.00 0.00; Cu 0.00 -0.63 -2.24; Cu 0.00 1.87 -1.59; Cu 1.25 -2.08 -0.49; Cu -1.25 -2.08 -0.49; Cu 2.49 -0.50 -1.88; Cu -2.49 -0.50 -1.88; Cu 2.50 1.95 -1.58; Cu -2.51 1.95 -1.58; Cu 1.28 0.95 -3.58; Cu -1.28 0.95 -3.58; Cu 0.00 -3.09 -2.41"}, "rearranged structure": {"energy_over_the_terrace_site_eV": -1.356, "nearest_neighbours_A": "2 Cu at 2.50, 2 Cu at 2.51, 2 Cu at 2.52, 2 Cu at 2.53", "distance_beyond_the_edge's_row_A": 0.02, "height_over_the_edge's_row_A": 0.04, "most_displaced_atom_of_the_slab": "Cu, by 2.53 Å, with its neighbours 2 Cu at 2.41, 2 Cu at 2.45, 1 Ir at 2.51 Å", "adatom's_Bader_charge_e": -0.67, "adatom's_Hirshfeld_moment_muB": 0.0, "change_in_the_work_function_eV": 0.1, "atoms_around_the_adatom_A": "Ir 0.00 0.00 0.00; Cu -1.27 -0.96 -1.93; Cu 1.27 -0.96 -1.92; Cu 0.00 2.49 0.33; Cu 0.00 -2.49 -0.34; Cu 1.31 1.57 -1.48; Cu -1.31 1.57 -1.48; Cu -2.53 0.00 0.01; Cu 2.53 0.00 0.01; Cu 0.00 0.59 -3.45; Cu -2.51 -2.46 -0.36; Cu 2.52 -2.47 -0.37"}}, "clean_surface": {"work_function_eV": {"r²SCAN+rVV10": 4.56, "PBEsol": 4.6, "RPBE": 4.28}}, "free_atom": {"moment_muB": {"r²SCAN+rVV10": 3.0, "PBEsol": 3.0, "RPBE": 3.0}}, "notes_on_the_results": {"doubts": ["The search met a structure in which the atom has gone beneath the surface, or displaced or reacted with its atoms, and which is 0.68 eV lower in r²SCAN+rVV10. So any barriers are those of a metastable adatom. In r²SCAN+rVV10 that structure is the exchange's end."]}, "run_times": ["r²SCAN+rVV10 relaxation of a bulk metal in the DFT code (1 atoms): 8 s on 8 vCPUs (AMD EPYC).", "r²SCAN+rVV10 relaxation of a clean slab (80 atoms): 394 s on 16 vCPUs (AMD EPYC).", "search for sites and paths on the learned potential PET-MAD-S v1.6.0 (81 atoms): 290 s on 8 vCPUs (Intel Xeon).", "r²SCAN+rVV10 single points that steer the search in the DFT code, 5 runs (81 atoms): 370 to 1,545 s each on 16 vCPUs (AMD EPYC, Intel Xeon).", "search for sites and paths on the learned potential PET-MAD-S v1.6.0, corrected to the DFT points so far, 2 runs (81 atoms): 450 to 583 s each on 8 vCPUs (AMD EPYC).", "r²SCAN+rVV10 points that settle a minimum, and its search for lower states, in the DFT code, 4 runs (81 atoms): 1,101 to 2,244 s each on 16 vCPUs (AMD EPYC, AMD EPYC 9755, Intel Xeon).", "r²SCAN+rVV10 points that settle a saddle, and its search for lower states, in the DFT code, 4 runs (81 atoms): 1,219 to 2,698 s each on 16 vCPUs (AMD EPYC).", "r²SCAN+rVV10 single point of a clean slab, with the search for lower states, in the DFT code (80 atoms): 711 s on 16 vCPUs (AMD EPYC).", "r²SCAN+rVV10 states of a free atom in the DFT code (1 atoms): 242 s on 8 vCPUs (AMD EPYC).", "r²SCAN+rVV10 single points for the adatom's vibrations in the DFT code, 6 runs (81 atoms): 645 to 2,448 s each on 16 vCPUs (AMD EPYC, Intel Xeon, Intel Xeon 6975P-C).", "PBEsol relaxation of a bulk metal in the DFT code (1 atoms): 7 s on 8 vCPUs (AMD EPYC).", "PBEsol relaxation of a clean slab, 2 runs (80 atoms): 33 to 232 s each on 16 vCPUs (AMD EPYC).", "PBEsol single point of a clean slab, with the search for lower states, in the DFT code (80 atoms): 256 s on 16 vCPUs (AMD EPYC).", "PBEsol states of a free atom in the DFT code (1 atoms): 30 s on 8 vCPUs (AMD EPYC).", "PBEsol points that settle a minimum, and its search for lower states, in the DFT code, 3 runs (81 atoms): 425 to 604 s each on 16 vCPUs (Intel Xeon, Intel Xeon 6975P-C).", "PBEsol points that settle a saddle, and its search for lower states, in the DFT code, 4 runs (81 atoms): 671 to 1,095 s each on 16 vCPUs (AMD EPYC, Intel Xeon).", "RPBE relaxation of a bulk metal in the DFT code (1 atoms): 6 s on 8 vCPUs (AMD EPYC).", "RPBE relaxation of a clean slab, 2 runs (80 atoms): 34 to 230 s each on 16 vCPUs (AMD EPYC).", "RPBE single point of a clean slab, with the search for lower states, in the DFT code (80 atoms): 323 s on 16 vCPUs (AMD EPYC).", "RPBE states of a free atom in the DFT code (1 atoms): 49 s on 8 vCPUs (AMD EPYC).", "RPBE points that settle a minimum, and its search for lower states, in the DFT code, 3 runs (81 atoms): 465 to 534 s each on 16 vCPUs (AMD EPYC, AMD EPYC 9R45).", "RPBE points that settle a saddle, and its search for lower states, in the DFT code, 4 runs (81 atoms): 836 to 1,360 s each on 16 vCPUs (AMD EPYC, Intel Xeon)."]}